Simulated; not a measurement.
{"formula": "Bi", "space_group": "Pmmn", "property": "Bader charges", "method": {"name": "r²SCAN+rVV10, with Bader's analysis of the density", "program": "our DFT code", "known_error": "In our tests on over 100 crystals, our DFT code's and VASP's mean charges of an element differed by 0.01 e in the median, and by about 0.3 e at most, in perchlorates, where our DFT code's match a calculation with all the electrons."}, "notes": ["A Bader charge is not an oxidation state: in a salt it's usually smaller, and in an alloy it also counts how the atoms share the space.", "Our own script averages the atoms' charges, and gives any maximum of the density on a bond between two like atoms of a non-metal or metalloid to those atoms.", "Electrons between the atoms, as in an electride, count as an atom's unless the density has a maximum there.", "The values leave out spin–orbit coupling."], "caution": "The crystal's structure or ground state is in some doubt; see the notes after the results.", "structure": {"origin_choice": 2, "cell": {"a": 4.545, "b": 19.316, "c": 4.748}, "sites": [["Bi", "2a", 0.25, 0.25, 0.1598], ["Bi", "2b", 0.25, 0.75, 0.2783], ["Bi", "4e", 0.25, 0.0828, 0.2016], ["Bi", "4e", 0.25, 0.5854, 0.3653]], "relaxed_in": "r²SCAN+rVV10", "starting_structure": "a calculated one from the Alexandria database"}, "values": {"mean_charges_e": {"Bi": 0.0}, "mean_basin_volumes_Å3": {"Bi": 34.7}}, "ground_state": {"method": "r²SCAN+rVV10", "program": "our DFT code", "energy_above_hull_meV_per_atom": 36, "magnetic_order": "none"}, "notes_on_the_results": {"notes": ["The remaining notes are on the crystal's structure and ground state.", "Another structure of this formula, a measured one (COD 9009658) in space group R-3m, lies 36 meV per atom below the crystal."]}, "run_times": {"this_property": ["Our DFT code, r²SCAN+rVV10 single point with Bader charges (12 atoms, 216 k-points): 21 s on 16 vCPUs (AMD EPYC)."]}}